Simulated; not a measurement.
{"formula": "BaLaNiRuO6", "space_group": "I-4", "property": "effective masses", "method": {"name": "r²SCAN+U without spin–orbit coupling or phonons, as the bare bands' conductivity masses, averaged over each edge's carriers at 300 K", "program": "The DFT code and BoltzTraP2 26.3.1"}, "notes": ["A carrier's mass is the harmonic mean over directions.", "The distance to the next band is the least at one k-point, among the states within 0.1 eV of the edge.", "The masses are averaged over magnetic domains.", "The moments are held in their order, which a real crystal may have lost at 300 K. Another order, even of nearly the same energy, can halve or double a heavy mass.", "These masses can depend strongly on the U, and with the same U two codes differed by a quarter in one of our tests. Real carriers in such a crystal may hop as small polarons, which are left out.", "The remaining notes are on the crystal's structure and ground state.", "r²SCAN+U can choose the wrong magnetic order, or give one to a crystal that really has none."], "caution": "Some of these results are doubtful; see the notes after them.", "values": {"electron_mass_mₑ": 6.8, "electron_masses_by_direction_mₑ": {"in the ab plane": 7.1, "along c": 6.3}, "electron_density_of_states_mass_mₑ": 10, "effective_density_of_conduction_states_at_300_K_per_cm3": 8e+20, "distance_to_the_next_conduction_band_of_its_spin_eV": 0.04, "hole_mass_mₑ": 4.0, "hole_masses_by_direction_mₑ": {"in the ab plane": 4.7, "along c": 3.0}, "hole_density_of_states_mass_mₑ": 5.3, "effective_density_of_valence_states_at_300_K_per_cm3": 3e+20, "distance_to_the_next_valence_band_of_its_spin_eV": 0.01}, "structure": {"cell": {"a": 5.585, "c": 8.065}, "sites": [["Ba", "2a", 0, 0, 0], ["La", "2b", 0, 0, 0.5], ["Ni", "2c", 0, 0.5, 0.25], ["Ru", "2d", 0, 0.5, 0.75], ["O", "4f", 0, 0.5, 0.5072], ["O", "8g", 0.1997, 0.2127, 0.7335]], "relaxed_in": "r²SCAN+U (U = 2.4 eV on Ni)", "starting_structure": "a calculated one from the Alexandria database"}, "ground_state": {"method": "r²SCAN+U", "program": "dft", "energy_above_hull_meV_per_atom": 27, "magnetic_order": "antiferromagnetic"}, "notes_on_the_results": {"notes": ["HSE06 puts a band edge in another valley, so the masses may differ from these.", "The gap of these bands, 1.38 eV, is well under HSE06's, 2.58, but HSE06 can overstate the gaps of such compounds, so either may be the nearer.", "The magnetic cell is twice as large as the crystal's primitive cell. That folds the bands, so the next band can be the same one, brought from another wavevector.", "The remaining notes are on the crystal's structure and ground state.", "The crystal lies 27 meV per atom above another structure of this formula, one from our own calculations in space group P-1.", "A non-collinear magnetic order, of which none was calculated, is likely to be lower.", "In its magnetic order, a distortion shifts atoms by up to 0.01 Å, which is averaged out in the structure that is given.", "The crystal has moments on Ru, which has no U, and in our tests on such compounds the gap in r²SCAN+U was typically a third of HSE06's.", "The ground state leaves out spin–orbit coupling, which is strong on Ru, and can change or remove the moments, and with them the order and any gap."], "on_the_method": {"known_error": "We have no test on magnets or on bands as narrow as its electrons' and holes', whose masses depend strongly on the functional and the U, and whose real carriers often hop as small polarons."}}, "run_times": {"this_property": ["r²SCAN+U single point with band energies, 5 runs (20 atoms, 216 k-points, spin-polarised): from 61 s (bands at 67 k-points) to 4.7 min (bands at 320 k-points) on 16 vCPUs (Intel Xeon), summing to 15 min.", "BoltzTraP2, band interpolation and Boltzmann transport (20 atoms, 14 bands, 466 irreducible k-points): 9 s on 4 vCPUs (AMD EPYC).", "Together these used 4.0 vCPU-hours."]}}